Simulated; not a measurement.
{"series": "In in silicides, on a non-metal's site", "what_changes": "the host", "about": "These values are gathered from the members' own records, and the series may have further members that aren't given here. A pair of members is compared in the methods that have both. The methods disagree on it if two put it in opposite orders, each by more than any stated margin, and it's otherwise too close to tell if one is within that margin. Signs are counted likewise. A percentage is null where the mean size is within the margin. Agreement between methods doesn't show that they're right.", "quantities": [{"quantity": "the solution energy from the guest's element, with the replaced atom going to its own pure element, in eV", "methods_and_checks": [{"for": ["C49 TiSi₂ (Si site)", "TiSi (Si site)", "TiSi₂ (Si site)", "Ti₅Si₃ (Si site)", "CoSi₂ (Si site)", "NiSi (Si site)", "NiSi₂ (Si site)", "Ni₂Si (Si site)", "Ni₃Si (Si site)", "ZrSi₂ (Si site)", "NbSi₂ (Si site)", "MoSi₂ (Si site)", "Mo₃Si (Si site)", "CsCl-type RuSi (Si site)", "RhSi (Si site)", "Pd₂Si (Si site)", "TaSi₂ (Si site)", "WSi₂ (Si site)", "IrSi (Si site)"], "about": "Calculated in the DFT code at 0 K, at r²SCAN's structures, which began from a learned potential's search. The other methods are single points. These solution energies haven't been checked against measurements."}, {"for": ["VSi₂ (Si site)", "CoSi (Si site)"], "about": "The other methods are single points. These solution energies haven't been checked against measurements."}], "members": [{"member": "C49 TiSi₂ (Si site)", "r²SCAN": 1.22, "PBEsol": 1.44, "RPBE": 1.39, "optB86b-vdW": 1.31}, {"member": "TiSi (Si site)", "r²SCAN": 2.28, "PBEsol": 2.38, "RPBE": 2.36, "optB86b-vdW": 2.28}, {"member": "TiSi₂ (Si site)", "r²SCAN": 1.76, "PBEsol": 1.96, "RPBE": 1.89, "optB86b-vdW": 1.79}, {"member": "Ti₅Si₃ (Si site)", "r²SCAN": 2.24, "PBEsol": 2.36, "RPBE": 2.35, "optB86b-vdW": 2.28}, {"member": "VSi₂ (Si site)"}, {"member": "CoSi (Si site)"}, {"member": "CoSi₂ (Si site)", "note": "Its own record lists a doubt.", "r²SCAN": 2.15, "PBEsol": 2.21, "RPBE": 2.1, "optB86b-vdW": 2.02}, {"member": "NiSi (Si site)", "r²SCAN": 1.27, "PBEsol": 1.49, "RPBE": 1.33, "optB86b-vdW": 1.27}, {"member": "NiSi₂ (Si site)", "r²SCAN": 0.79, "PBEsol": 0.98, "RPBE": 0.96, "optB86b-vdW": 0.85}, {"member": "Ni₂Si (Si site)", "r²SCAN": 1.88, "PBEsol": 2.03, "RPBE": 1.84, "optB86b-vdW": 1.78}, {"member": "Ni₃Si (Si site)", "r²SCAN": 2.01, "PBEsol": 2.2, "RPBE": 1.96, "optB86b-vdW": 1.93}, {"member": "ZrSi₂ (Si site)", "r²SCAN": 0.57, "PBEsol": 0.78, "RPBE": 0.83, "optB86b-vdW": 0.74}, {"member": "NbSi₂ (Si site)", "r²SCAN": 1.75, "PBEsol": 1.92, "RPBE": 1.93, "optB86b-vdW": 1.77}, {"member": "MoSi₂ (Si site)", "note": "Its own record lists a doubt.", "r²SCAN": 2.22, "PBEsol": 2.36, "RPBE": 2.36, "optB86b-vdW": 2.19}, {"member": "Mo₃Si (Si site)", "r²SCAN": 2.11, "PBEsol": 2.25, "RPBE": 2.26, "optB86b-vdW": 2.09}, {"member": "CsCl-type RuSi (Si site)", "r²SCAN": 1.86, "PBEsol": 2.18, "RPBE": 2.15, "optB86b-vdW": 1.98}, {"member": "RhSi (Si site)", "r²SCAN": 1.86, "PBEsol": 2.05, "RPBE": 1.96, "optB86b-vdW": 1.86}, {"member": "Pd₂Si (Si site)", "r²SCAN": 0.43, "PBEsol": 0.85, "RPBE": 0.58, "optB86b-vdW": 0.62}, {"member": "TaSi₂ (Si site)", "r²SCAN": 1.87, "PBEsol": 2.0, "RPBE": 2.01, "optB86b-vdW": 1.86}, {"member": "WSi₂ (Si site)", "note": "Its own record lists a doubt.", "r²SCAN": 2.34, "PBEsol": 2.44, "RPBE": 2.45, "optB86b-vdW": 2.27}, {"member": "IrSi (Si site)", "r²SCAN": 1.89, "PBEsol": 2.02, "RPBE": 2.03, "optB86b-vdW": 1.9}]}, {"quantity": "the migration barrier of the guest and a vacancy as a pair, along the easiest direction, in eV", "methods_and_checks": [{"for": ["C49 TiSi₂ (Si site)", "TiSi (Si site)", "TiSi₂ (Si site)", "CoSi₂ (Si site)", "NiSi (Si site)", "NiSi₂ (Si site)", "ZrSi₂ (Si site)", "NbSi₂ (Si site)", "MoSi₂ (Si site)", "CsCl-type RuSi (Si site)", "RhSi (Si site)", "TaSi₂ (Si site)", "WSi₂ (Si site)", "IrSi (Si site)"], "about": "Calculated in the DFT code at 0 K, at r²SCAN's structures, which began from a learned potential's search. The other methods are single points. In compounds, activation energies were on average 51% off the measured ones, and 9 of 10 were too high. That misses our mark for the values."}, {"for": ["VSi₂ (Si site)", "CoSi (Si site)"], "about": "The other methods are single points. In compounds, activation energies were on average 51% off the measured ones, and 9 of 10 were too high. That misses our mark for the values."}], "members": [{"member": "C49 TiSi₂ (Si site)", "r²SCAN": 0.81, "PBEsol": 0.73, "RPBE": 0.73, "optB86b-vdW": 0.71}, {"member": "TiSi (Si site)", "r²SCAN": 3.36, "PBEsol": 3.25, "RPBE": 3.08, "optB86b-vdW": 3.13}, {"member": "TiSi₂ (Si site)", "r²SCAN": 0.89, "PBEsol": 1.01, "RPBE": 0.91, "optB86b-vdW": 0.85}, {"member": "VSi₂ (Si site)"}, {"member": "CoSi (Si site)"}, {"member": "CoSi₂ (Si site)", "note": "Its own record lists a doubt.", "r²SCAN": 1.72, "PBEsol": 1.58, "RPBE": 1.53, "optB86b-vdW": 1.49}, {"member": "NiSi (Si site)", "note": "A host atom's hop limits the path, and atoms can take wrong sites well under its top. Cycles with two host atoms on wrong sites weren't tried, so the barrier is an upper bound. Its own record lists a doubt.", "r²SCAN": 1.5, "PBEsol": 1.6, "RPBE": 1.39, "optB86b-vdW": 1.48}, {"member": "NiSi₂ (Si site)", "note": "A host atom's hop limits the path, and atoms can take wrong sites well under its top. Cycles with two host atoms on wrong sites weren't tried, so the barrier is an upper bound. Its own record lists a doubt.", "r²SCAN": 1.38, "PBEsol": 1.25, "RPBE": 1.21, "optB86b-vdW": 1.17}, {"member": "ZrSi₂ (Si site)", "r²SCAN": 1.15, "PBEsol": 1.0, "RPBE": 0.96, "optB86b-vdW": 0.95}, {"member": "NbSi₂ (Si site)", "r²SCAN": 0.95, "PBEsol": 0.97, "RPBE": 0.91, "optB86b-vdW": 0.9}, {"member": "MoSi₂ (Si site)", "note": "Its own record lists a doubt.", "r²SCAN": 0.84, "PBEsol": 0.84, "RPBE": 0.8, "optB86b-vdW": 0.77}, {"member": "CsCl-type RuSi (Si site)", "r²SCAN": 2.44, "PBEsol": 2.34, "RPBE": 2.09, "optB86b-vdW": 2.14}, {"member": "RhSi (Si site)", "r²SCAN": 1.33, "PBEsol": 1.31, "RPBE": 1.26, "optB86b-vdW": 1.28}, {"member": "TaSi₂ (Si site)", "r²SCAN": 1.01, "PBEsol": 0.98, "RPBE": 0.92, "optB86b-vdW": 0.9}, {"member": "WSi₂ (Si site)", "note": "Its own record lists a doubt.", "r²SCAN": 0.89, "PBEsol": 0.88, "RPBE": 0.84, "optB86b-vdW": 0.81}, {"member": "IrSi (Si site)", "note": "A host atom's hop limits the path, and atoms can take wrong sites well under its top. Cycles with two host atoms on wrong sites weren't tried, so the barrier is an upper bound. Its own record lists a doubt.", "r²SCAN": 1.46, "PBEsol": 1.53, "RPBE": 1.39, "optB86b-vdW": 1.45}]}, {"quantity": "the activation energy at a fixed concentration of vacancies, in eV", "methods_and_checks": [{"for": ["C49 TiSi₂ (Si site)", "TiSi (Si site)", "TiSi₂ (Si site)", "CoSi₂ (Si site)", "NiSi (Si site)", "NiSi₂ (Si site)", "ZrSi₂ (Si site)", "NbSi₂ (Si site)", "MoSi₂ (Si site)", "CsCl-type RuSi (Si site)", "RhSi (Si site)", "TaSi₂ (Si site)", "WSi₂ (Si site)", "IrSi (Si site)"], "about": "Calculated in the DFT code at 0 K, at r²SCAN's structures, which began from a learned potential's search. The other methods are single points. In compounds, activation energies were on average 51% off the measured ones, and 9 of 10 were too high. That misses our mark for the values."}, {"for": ["VSi₂ (Si site)", "CoSi (Si site)"], "about": "The other methods are single points. In compounds, activation energies were on average 51% off the measured ones, and 9 of 10 were too high. That misses our mark for the values."}], "members": [{"member": "C49 TiSi₂ (Si site)", "r²SCAN": 0.72, "PBEsol": 0.51, "RPBE": 0.57, "optB86b-vdW": 0.5}, {"member": "TiSi (Si site)", "r²SCAN": 3.06, "PBEsol": 2.96, "RPBE": 2.78, "optB86b-vdW": 2.85}, {"member": "TiSi₂ (Si site)", "r²SCAN": 0.44, "PBEsol": 0.56, "RPBE": 0.47, "optB86b-vdW": 0.42}, {"member": "VSi₂ (Si site)"}, {"member": "CoSi (Si site)"}, {"member": "CoSi₂ (Si site)", "note": "Its own record lists a doubt.", "r²SCAN": 1.1, "PBEsol": 0.89, "RPBE": 0.97, "optB86b-vdW": 0.99}, {"member": "NiSi (Si site)", "note": "A host atom's hop limits the path, and atoms can take wrong sites well under its top. Cycles with two host atoms on wrong sites weren't tried, so the barrier is an upper bound. Its own record lists a doubt.", "r²SCAN": 1.29, "PBEsol": 1.4, "RPBE": 1.19, "optB86b-vdW": 1.32}, {"member": "NiSi₂ (Si site)", "note": "A host atom's hop limits the path, and atoms can take wrong sites well under its top. Cycles with two host atoms on wrong sites weren't tried, so the barrier is an upper bound. Its own record lists a doubt.", "r²SCAN": 1.2, "PBEsol": 1.08, "RPBE": 1.04, "optB86b-vdW": 1.02}, {"member": "ZrSi₂ (Si site)", "r²SCAN": 1.22, "PBEsol": 1.07, "RPBE": 1.03, "optB86b-vdW": 1.02}, {"member": "NbSi₂ (Si site)", "r²SCAN": 0.68, "PBEsol": 0.7, "RPBE": 0.63, "optB86b-vdW": 0.64}, {"member": "MoSi₂ (Si site)", "note": "Its own record lists a doubt.", "r²SCAN": 0.64, "PBEsol": 0.59, "RPBE": 0.54, "optB86b-vdW": 0.54}, {"member": "CsCl-type RuSi (Si site)", "r²SCAN": 2.39, "PBEsol": 2.23, "RPBE": 1.92, "optB86b-vdW": 1.98}, {"member": "RhSi (Si site)", "r²SCAN": 0.91, "PBEsol": 0.95, "RPBE": 0.87, "optB86b-vdW": 0.92}, {"member": "TaSi₂ (Si site)", "r²SCAN": 0.77, "PBEsol": 0.74, "RPBE": 0.67, "optB86b-vdW": 0.67}, {"member": "WSi₂ (Si site)", "note": "Its own record lists a doubt.", "r²SCAN": 0.71, "PBEsol": 0.67, "RPBE": 0.61, "optB86b-vdW": 0.61}, {"member": "IrSi (Si site)", "note": "A host atom's hop limits the path, and atoms can take wrong sites well under its top. Cycles with two host atoms on wrong sites weren't tried, so the barrier is an upper bound. Its own record lists a doubt.", "r²SCAN": 1.04, "PBEsol": 1.19, "RPBE": 0.96, "optB86b-vdW": 1.05}]}, {"quantity": "the binding energy of the lowest pair of the guest and a vacancy, positive where they attract, in eV", "methods_and_checks": [{"for": ["C49 TiSi₂ (Si site)", "TiSi (Si site)", "TiSi₂ (Si site)", "CoSi₂ (Si site)", "NiSi (Si site)", "NiSi₂ (Si site)", "ZrSi₂ (Si site)", "NbSi₂ (Si site)", "MoSi₂ (Si site)", "CsCl-type RuSi (Si site)", "RhSi (Si site)", "TaSi₂ (Si site)", "WSi₂ (Si site)", "IrSi (Si site)"], "about": "Calculated in the DFT code at 0 K, at r²SCAN's structures, which began from a learned potential's search. The other methods are single points. In compounds, activation energies were on average 51% off the measured ones, and 9 of 10 were too high. That misses our mark for the values."}, {"for": ["VSi₂ (Si site)", "CoSi (Si site)"], "about": "The other methods are single points. In compounds, activation energies were on average 51% off the measured ones, and 9 of 10 were too high. That misses our mark for the values."}], "members": [{"member": "C49 TiSi₂ (Si site)", "r²SCAN": 0.09, "PBEsol": 0.22, "RPBE": 0.16, "optB86b-vdW": 0.21}, {"member": "TiSi (Si site)", "r²SCAN": 0.3, "PBEsol": 0.3, "RPBE": 0.3, "optB86b-vdW": 0.27}, {"member": "TiSi₂ (Si site)", "r²SCAN": 0.44, "PBEsol": 0.45, "RPBE": 0.44, "optB86b-vdW": 0.43}, {"member": "VSi₂ (Si site)"}, {"member": "CoSi (Si site)"}, {"member": "CoSi₂ (Si site)", "note": "Its own record lists a doubt.", "r²SCAN": 0.62, "PBEsol": 0.68, "RPBE": 0.56, "optB86b-vdW": 0.5}, {"member": "NiSi (Si site)", "note": "A host atom's hop limits the path, and atoms can take wrong sites well under its top. Cycles with two host atoms on wrong sites weren't tried, so the barrier is an upper bound. Its own record lists a doubt.", "r²SCAN": 0.22, "PBEsol": 0.2, "RPBE": 0.2, "optB86b-vdW": 0.17}, {"member": "NiSi₂ (Si site)", "note": "A host atom's hop limits the path, and atoms can take wrong sites well under its top. Cycles with two host atoms on wrong sites weren't tried, so the barrier is an upper bound. Its own record lists a doubt.", "r²SCAN": 0.18, "PBEsol": 0.17, "RPBE": 0.16, "optB86b-vdW": 0.15}, {"member": "ZrSi₂ (Si site)", "r²SCAN": -0.07, "PBEsol": -0.08, "RPBE": -0.07, "optB86b-vdW": -0.07}, {"member": "NbSi₂ (Si site)", "r²SCAN": 0.27, "PBEsol": 0.27, "RPBE": 0.28, "optB86b-vdW": 0.25}, {"member": "MoSi₂ (Si site)", "note": "Its own record lists a doubt.", "r²SCAN": 0.2, "PBEsol": 0.24, "RPBE": 0.26, "optB86b-vdW": 0.22}, {"member": "CsCl-type RuSi (Si site)", "r²SCAN": 0.05, "PBEsol": 0.12, "RPBE": 0.17, "optB86b-vdW": 0.16}, {"member": "RhSi (Si site)", "r²SCAN": 0.42, "PBEsol": 0.36, "RPBE": 0.39, "optB86b-vdW": 0.35}, {"member": "TaSi₂ (Si site)", "r²SCAN": 0.24, "PBEsol": 0.25, "RPBE": 0.25, "optB86b-vdW": 0.23}, {"member": "WSi₂ (Si site)", "note": "Its own record lists a doubt.", "r²SCAN": 0.19, "PBEsol": 0.22, "RPBE": 0.23, "optB86b-vdW": 0.2}, {"member": "IrSi (Si site)", "note": "A host atom's hop limits the path, and atoms can take wrong sites well under its top. Cycles with two host atoms on wrong sites weren't tried, so the barrier is an upper bound. Its own record lists a doubt.", "r²SCAN": 0.42, "PBEsol": 0.34, "RPBE": 0.43, "optB86b-vdW": 0.4}]}]}